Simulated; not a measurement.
{"formula": "K3Ce3NpS8", "space_group": "R-3m", "property": "band gap", "method": {"name": "HSE06, without phonons or spin–orbit coupling", "program": "dft", "known_error": "We have no test on such magnets, and in our tests on four magnetic dioxides of actinides HSE06 missed the measured gap by 0.3 eV on average."}, "notes": ["HSE06 with spin–orbit coupling isn't set up here for magnets.", "Spin–orbit coupling, which is left out, splits a partly filled f shell, and may change this gap markedly.", "Coordinates of k are in the reciprocal axes of the conventional cell.", "The remaining notes are on the crystal's structure and ground state.", "r²SCAN leaves the 4f electron of trivalent Ce at the Fermi level, which can make an insulator a metal. A partly filled 4f shell has several states in r²SCAN, and a calculation can end in one that is up to 0.1 eV per atom above the lowest.", "A partly filled 5f shell has several states in r²SCAN, and a calculation can end in one that is up to 0.1 eV per atom above the lowest, with another gap and another ranking of the magnetic orders.", "The ground state's moments on neptunium are the spins alone, without the orbital moments that spin–orbit coupling brings. The real moments on neptunium, and their order, may be quite different, or they may vanish.", "r²SCAN puts the filled 5f levels of neptunium too high and the empty ones too low, so the real gap may be much wider than r²SCAN's.", "r²SCAN+rVV10 can choose the wrong magnetic order, or give one to a crystal that really has none."], "values": {"band_gap_eV": 2.44, "gap_type": "direct", "valence_top_at": "zone-boundary point k = (0, 0.5, 1)", "conduction_bottom_at": "zone-boundary point k = (0, 0.5, 1)", "least_direct_gap_eV": 2.44, "band_gap_with_spin_orbit_eV": null}, "structure": {"cell": {"a": 8.34, "c": 21.932}, "sites": [["K", "9d", 0.5, 0, 0.5], ["Ce", "9e", 0.5, 0, 0], ["Np", "3a", 0, 0, 0], ["S", "6c", 0, 0, 0.2636], ["S", "18h", 0.1592, 0.8408, 0.0666]], "relaxed_in": "r²SCAN+rVV10", "starting_structure": "a calculated one from the Alexandria database"}, "ground_state": {"method": "r²SCAN+rVV10", "program": "dft", "energy_above_hull_meV_per_atom": 26, "band_gap_eV": 0.17, "magnetic_order": "ferromagnetic"}, "notes_on_the_results": {"notes": ["Both edges belong to the majority spin."]}, "run_times": {"this_property": ["HSE06 single point with band energies, 2 runs (15 atoms, 16 k-points, bands at 3 k-points, spin-polarised): 5.1 to 15 min each on 16 vCPUs (Intel Xeon).", "PBEsol+U single point, with its SCF unconverged, 2 runs (15 atoms, 9 k-points, spin-polarised): 5.8 to 9.2 min each on 4 vCPUs (Intel Xeon).", "PBEsol+U single point, 2 runs (15 atoms, 9 k-points, spin-polarised): 30 s to 9.2 min each on 4 vCPUs (Intel Xeon).", "PBEsol+U search for the lowest filling of the orbitals (15 atoms, 9 k-points, spin-polarised, light settings): 5.0 min on 4 vCPUs (Intel Xeon).", "Together these used 7.5 vCPU-hours."]}}